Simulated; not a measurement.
{"formula": "ZnTe", "space_group": "P6_3mc", "property": "relaxed structure and formation energy", "method": {"name": "r²SCAN+rVV10", "program": "dft", "known_error": "On compounds with a large volume per atom in our tests, it missed measured formation enthalpies by 0.06 eV per atom and volumes by 1.7% on average. Its competing phases and elements may have used any of our builds. Put on one zero, their energies agreed within 0.13 meV per atom in nine of ten, but about one magnetic run in fifty ended in another state."}, "notes": ["A learned potential took the relaxation's first steps, and DFT finished it. No distortion of lower symmetry was looked for, except any that an order of spins or orbitals brings, so the crystal may be unstable against one.", "The values with spin–orbit coupling rest on a further run, with no atom moved. All the others leave it out.", "The hull is built from a list of measured and predicted phases of these elements, in the same method. Most of those were relaxed by a learned potential and then loosely by DFT, which in a few left the potential's cell as it was.", "A label such as Zn1 counts that element's sites, in the structure's order.", "A crystal with this formula and space group has been made, but this one began from another, predicted structure, and needn't have the same arrangement of atoms.", "The formation energy is relative to hcp Zn and trigonal Te.", "The gap in r²SCAN+rVV10 is typically 20 to 30% too narrow, by our tests.", "With spin–orbit coupling a gap in r²SCAN+rVV10 is usually too narrow, so it needn't be nearer the real one than the gap without."], "structure": {"cell": {"a": 4.297, "c": 28.127}, "sites": [["Zn", "2a", 0, 0, 0], ["Zn", "2b", "1/3", "2/3", 0.1248], ["Zn", "2b", "1/3", "2/3", 0.3752], ["Zn", "2b", "1/3", "2/3", 0.7499], ["Te", "2a", 0, 0, 0.0936], ["Te", "2b", "1/3", "2/3", 0.2184], ["Te", "2b", "1/3", "2/3", 0.4687], ["Te", "2b", "1/3", "2/3", 0.8438]], "relaxed_in": "r²SCAN+rVV10", "before_relaxation": {"source": "a guess, made by putting other elements into another crystal's structure, and relaxing or resizing it with learned potentials", "space_group": "P6_3mc", "cell": {"a": 4.32, "c": 28.266}, "sites": [["Zn", "2a", 0, 0, 0], ["Zn", "2b", "1/3", "2/3", 0.125], ["Zn", "2b", "1/3", "2/3", 0.3751], ["Zn", "2b", "1/3", "2/3", 0.7501], ["Te", "2a", 0, 0, 0.0936], ["Te", "2b", "1/3", "2/3", 0.2186], ["Te", "2b", "1/3", "2/3", 0.4687], ["Te", "2b", "1/3", "2/3", 0.8438]]}}, "values": {"formation_energy_eV_per_atom": -0.533, "energy_above_hull_meV_per_atom": 0, "cohesive_energy_eV_per_atom": 2.63, "band_gap_eV": 1.85, "gap_is_direct": true, "least_direct_gap_eV": 1.85, "density_g_per_cm3": 5.7, "volume_Å3_per_atom": 28.11, "magnetic_order": "none", "formation_energy_with_spin_orbit_eV_per_atom": -0.523, "band_gap_with_spin_orbit_eV": 1.58, "least_direct_gap_with_spin_orbit_eV": 1.58, "dimensions_of_bonding": 3, "is_polar": true, "nearest_neighbours_Å": {"Zn–Te": 2.63}, "neighbours": {"Zn1, Zn2, Zn3 and Zn4": "4 Te at 2.63 to 2.64 Å [ZnTe₄ tetrahedron]", "Te1, Te2, Te3 and Te4": "4 Zn at 2.63 to 2.64 Å"}, "lowest_mixture_of_other_formulas": [{"formula": "ZnTe2", "space_group": "Pa-3", "share_of_atoms": 0.75, "formation_energy_eV_per_atom": -0.228, "structure_is_by_analogy": true}, {"formula": "Zn", "share_of_atoms": 0.25}], "energy_above_that_mixture_meV_per_atom": -362}, "measured": ["Measured on ZnTe (F-43m): band gap 2.26 eV (bulk).", "Measured on ZnTe (F-43m): band gap 2.3 eV (bulk).", "Measured on ZnTe (F-43m): band gap 2.28 eV (298 K).", "Measured on ZnTe (sphalerite, F-43m): band gap 2.2 eV.", "Measured on ZnTe (F-43m): band gap 2.39 eV (2 K).", "Measured on ZnTe (F-43m): cohesive energy 104.6 kcal/mol (atomization energy per formula unit).", "Measured on ZnTe (ZnS type, F-43m): cohesive energy 109 kcal/mol (atomization enthalpy at 298 K, thermochemical cycle).", "Measured on ZnTe (F-43m): density 5.636 g/cm³ (300 K).", "Measured on ZnTe (zincblende, F-43m): density 5.72 g/cm³ (300 K).", "Measured on ZnTe (zincblende, F-43m): density 5.65 g/cm³ (300 K).", "Measured on ZnTe (F-43m): formation enthalpy -30 kcal/mol (298 K).", "Measured on ZnTe (F-43m): formation enthalpy -28.1 kcal/mol, or -0.609 eV/atom (298 K).", "Measured on ZnTe (zincblende (B3), F-43m): formation enthalpy -120 kJ/mol (298 K).", "Measured on ZnTe (F-43m): volume 28.22 Å³/atom (diffraction)."], "notes_on_the_results": {"notes": ["Through its 4 Te, each Zn shares corners with 12 Zn (Zn–Te–Zn 109 to 110°).", "Another structure of this formula, a measured one (COD 1540181) in space group F-43m, lies 1 meV per atom below the crystal, which counts as a tie, and has nearly the same volume.", "The relaxed crystal is itself among the listed phases.", "No moments survive from a start with parallel spins.", "The band gap is direct, at Γ."]}, "run_times": {"relaxation_and_ground_state": ["The learned potential PET-MAD, first guess at the structure, which DFT may not use (16 atoms): 12 s on 4 vCPUs (AMD EPYC).", "r²SCAN+rVV10 single point, 3 runs (16 atoms): from 9 s (25 k-points) to 44 s (162 k-points) on 4 vCPUs (AMD EPYC), summing to 83 s.", "r²SCAN+rVV10 relaxation (16 atoms, 27 k-points, 5 steps): 24 s on 4 vCPUs (AMD EPYC).", "r²SCAN+rVV10 single point with band energies (16 atoms, 27 k-points, bands at 32 k-points): 14 s on 16 vCPUs (AMD EPYC).", "r²SCAN+rVV10 single point with band energies (16 atoms, 27 k-points, bands at 3 k-points): 11 s on 4 vCPUs (AMD EPYC).", "r²SCAN+rVV10+SOC single point with band energies, 2 runs (16 atoms, 25 k-points): 19 s (with a search for the band edges over many further k-points) and 24 s (bands at 9 k-points) on 16 vCPUs (AMD EPYC).", "Together these used 24 vCPU-minutes."]}}